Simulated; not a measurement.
{"formula": "Ra2MgTeO6", "space_group": "Fm-3m", "property": "spin–orbit splittings at the band edges", "method": {"name": "r²SCAN with spin–orbit coupling", "program": "dft", "known_error": "In our tests on 11 semiconductors with no atom heavier than tellurium, r²SCAN's split-off energies were typically 5% under the measured ones (in Carrier and Wei, arXiv:cond-mat/0403409), while its gaps are usually too narrow, and its spin splittings have had only one test against measurement (Sakano et al., arXiv:1205.3005)."}, "notes": ["The bands, and so the gap, were made self-consistent with spin–orbit coupling, with no atom moved.", "The crystal has an inversion, which with time reversal keeps every level twofold, so no band's spins are split.", "The remaining notes are on the crystal's structure and ground state.", "Nearly all the compounds of Ra from which the hull is built are copies of like elements' compounds, so a missing competing phase is likelier than usual.", "The gap in r²SCAN is typically 20 to 30% too narrow, by our tests."], "caution": "Some of these results are doubtful; see the notes after them.", "structure": {"cell": {"a": 8.277}, "sites": [["Ra", "8c", 0.25, 0.25, 0.25], ["Mg", "4a", 0, 0, 0], ["Te", "4b", 0.5, 0.5, 0.5], ["O", "24e", 0.264, 0, 0]], "relaxed_in": "r²SCAN", "starting_structure": "a guess, made by putting other elements into another crystal's structure, with its cell estimated from like compounds, by learned potentials and a fit to DFT's volumes"}, "values": {"r²SCAN_gap_without_the_coupling_eV": 2.56, "r²SCAN_gap_with_the_coupling_eV": 2.56, "valence_top_at": "Γ", "conduction_bottom_at": "Γ", "valence_spin_splitting_meV": 0, "valence_spin_splitting_coefficient_α_eV_Å": 0, "conduction_spin_splitting_meV": 0, "conduction_spin_splitting_coefficient_α_eV_Å": 0}, "ground_state": {"method": "r²SCAN", "program": "dft", "energy_above_hull_meV_per_atom": 0, "magnetic_order": "none"}, "notes_on_the_results": {"notes": ["Without the coupling, the valence edge at Γ is a threefold level. With it, the second pair of levels there lies under 1 meV lower than the first, and the third 18 meV lower. The closest fit to one threefold level has a split-off energy of 18 meV. That doesn't count as a value, since without the coupling another level lies 332 meV lower, and the coupling here may be strong enough to mingle the two.", "Without the coupling, the conduction edge isn't a threefold level that lies clear of the other bands, so it gets no split-off energy."]}, "run_times": {"this_property": ["r²SCAN+SOC single point with band energies (10 atoms, 4×4×4 k-mesh, with a search for the band edges over many further k-points): 33 s on 16 vCPUs (Intel Xeon)."]}}